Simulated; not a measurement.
{"film": "amorphous Ga–Zn oxide (Ga:Zn = 5:1)", "defect": "one F in place of an O", "series": "F atoms in place of O in amorphous Ga–Zn oxide (Ga:Zn = 5:1), from site to site", "method": "Plane-wave PAW DFT in our DFT code, at the one k-point (¼, ¼, ¼) and at the film's own fixed lattice. r²SCAN found the structures, with the middle of a smooth cutoff at 330 eV in the searches and then at 540 eV. HSE06, DD-PBE0 and HISS are single points at those structures, at 510 eV. DD-PBE0 has 1/ε∞ = 0.309 of exact exchange, by the film's calculated ε∞, and HISS is a double range-separated hybrid. An even number of electrons was relaxed without spin, and then tested for a lower magnetic state in r²SCAN, but not in the hybrids. \"HSE06, relaxed\" is no single point, but has each structure converged again in HSE06. At each charge DFT relaxed starting structures about the site. Where a first round of those gave a form of the wanted sort, with an even number of electrons, a learned potential proposed more. The lowest form of that sort was taken, which needn't be the lowest in the cell. Where hops were searched, it then settled, step by step, into any lower minimum that it reaches with its charge kept, either over less than 0.2 eV or, if that minimum is no hop away, by a way no higher than its lowest hop. The film wasn't annealed about it. At +1 it's the ion F⁻ at the chosen O's site, or within 2.5 Å of it. At −1, r²SCAN searched for a form that traps two further electrons on metals, of which one lies within 4.2 Å of that site or of the ion. Where there is none, or the level (+1/−1) lies over the conduction edge, it's a shallow donor as far as this search shows, and any such trap is at most metastable. Its starts had the ion at or beside its site, so that form and level are for an ion that has had no time to diffuse away. Parting into a neutral vacancy and a distant ion is often lower, and is estimated apart, where both were calculated. That adds the vacancy's formation energy to that of the added ion that is its cell's lowest in r²SCAN, with no interaction or barrier. Charge 0 wasn't searched, since all three traps of one electron that we tested gave it to the band in a larger cell. A formation energy has the Fermi level at the same method's conduction edge, counts F from ½F₂ and O from ½O₂ at rest, and has Kumagai and Oba's correction for a charge's images. A level (q/q′) is the Fermi level at which those charges' lowest forms tie. Unless they say otherwise, levels are counted from the same method's conduction edge in the perfect cell, with its atoms at rest, so a positive one is in the band. The valence edge is that cell's highest filled level, and a level under it means that the holes would rather be in the band. Two charges' forms may lie at different places, and what is calculated from both then includes the energy of that move. The edges are from a 2×2×2 mesh through Γ. Electrons that spread over more than a quarter of the atoms are the band's, and give no value. Atoms' charges and spins, lengths and harmonic wavenumbers are r²SCAN's, the last with all but the defect's own atoms held. A free energy adds the ideal gases, those atoms' modes and an O₂'s spin states, less the chosen O's three modes for each O of the film that those atoms include or replace, and no other change in the film's vibrations or edges. To see whether the glass itself had relaxed, each of r²SCAN's forms was undone and relaxed, which can miss a gain. A form one hop away wasn't, and may include one. It's the end of a hop that was recorded, and others may end lower. In, Ga and Zn count as bonded to O, F or N within 2.65, 2.35 and 2.5 Å, and to Cl within 0.35 more. Two anions are bonded within 2.1 Å, or 2.3 with Cl. A metal's count of O leaves out an added O₂. Its bond to O is broken or made if it passes that length by 0.15 Å on both sides. Coordinates are in Å from the middle of the defect's anions, or from the O that has most of a lone hole, as are a form's distances to the chosen site and to other forms. The film's change leaves out any atom that is added or taken out, with its bonds.", "film's_making": "The film is modelled by 8 cubic, periodic and stoichiometric cells of 174 atoms, with no surface and no hydrogen of their own. A learned potential cooled each from a melt, at 10 K/ps from 1,900 to 700 K, at no pressure. r²SCAN relaxed the cells to zero pressure, though a cube keeps a shear stress of about 1 GPa, and aged them: it put a vacancy (neutral, and +2) or a proton at each O, or a hydride beside each metal atom, relaxed, undid that and relaxed again, and kept any form that was over 0.04 eV lower with no O–O or metal–metal bond. A wider search can still find lower ones. A sputtered or ALD film isn't made so, and its structure may differ.", "known_errors": "At 30 sites of ten such defects in three compositions, r²SCAN's search was repeated with up to twice the starts and other random shakes. Of their 55 forms, 51 kept their energy within 0.05 eV. The other four differed by 0.3 to 0.5 eV (20 to 35% of r²SCAN's mean gap), two each way, so a search can miss a lower form. The two that fell were among the five traps beside F or Cl, so the level (+1/−1) may well be too high, there by 0.15 eV. In cells four times as large, relaxed again in r²SCAN at the lower cutoff and with no new search, 55 formation energies moved by 0.13 eV, and 39 levels by 0.12 (root mean squares; both about 9% of that gap). Those of charged added O, of two holes and of two trapped electrons moved by up to 0.5. At the same structures, 16 r²SCAN levels differed in VASP by 0.04 eV, and 47 formation energies by 0.08 (root mean squares; 3 and 6% of that gap). From each method's conduction edge, 27 two-electron levels of added O, and of N, F or Cl in an O's place, lay on average 0.60 eV higher in r²SCAN than in the RPA with G₀W₀'s edge, and 0.42 higher in HSE06 (20 and 14% of G₀W₀'s gap). DD-PBE0's and HISS's differed from the RPA's by 2 and 4% of it (root mean squares).", "lab_check": "No energy or level of this defect in an amorphous film was compared with a measurement, so those and their trends with composition are unchecked. In crystals, the enthalpies of making ZnF₂ and GaF₃ from their metals' oxides and F₂, with O₂ given off, were compared with measured ones, at 298 K and with r²SCAN's harmonic modes. HSE06's were 2.5% off (0.05 eV for each F; a root mean square), within our bar of 0.2 eV, r²SCAN's and DD-PBE0's 3%, and HISS's 6%. In crystalline In₂O₃ and ZnO, r²SCAN's search found no form that traps further electrons. That agrees with measured films of In₂O₃ and (Mg,Zn)O, in which F is a shallow donor, though most of their F gives no carrier. HSE06's gap of amorphous InGaZnO₄ is 21% under measured ones, and DD-PBE0's and HISS's are 8 to 9% over.", "cell": {"atoms": "Ga60 Zn12 O102", "side_Å": 12.83, "film's_density_g/cm³": 5.2}, "site": "cell 5, site 72 (Ga3), an O that was chosen at random, apart from its cell's others", "that_O_in_the_perfect_film": {"its_metals_(and_how_many_O_each_has)": "Ga at 1.84 Å (4 O), Ga at 1.88 Å (4 O), Ga at 1.90 Å (4 O)", "Bader_charge_e": -1.31, "electron's_potential_energy_over_the_mean_at_O_eV": -0.39, "atoms_within_3.5_Å_of_it_xyz": "O 0.00 0.00 0.00; Ga 1.75 -0.19 0.52; Ga -1.21 1.44 0.01; Ga -0.09 -0.57 -1.81; O 0.32 -2.27 -1.50; O -0.75 2.07 -1.66; O 2.21 1.62 0.66; O -2.83 0.63 -0.01; O 2.80 -0.82 -0.85; O 1.18 0.28 -2.94; O -1.66 -0.27 -2.73; O -1.01 2.85 1.15; O 2.43 -1.02 1.98"}, "cell's_gap_eV": {"r²SCAN": 2.24, "HSE06": 3.39, "DD-PBE0": 4.71, "HISS": 4.43, "HSE06, relaxed": 3.41}, "calculated_static_permittivity_in_the_correction": 11.0, "charges": [{"charge": "+1", "starting_structures": "26", "it_is": "a fluoride ion", "its_anions": [{"atom": "F", "its_metals_(and_how_many_O_each_has)": "Ga at 1.85 Å (3 O), Ga at 2.04 Å (4 O)", "Bader_charge_e": -0.76}], "from_the_chosen_site_Å": 0.17, "film's_change": {"furthest_move": "Ga by 1.03 Å", "move_over_0.5_Å": "1 Ga and 1 O", "bonds_broken": "1 Ga–O and 1 Zn–O", "bonds_made": "5 Ga–O"}, "atoms_within_3.5_Å_xyz": "F 0.00 0.00 0.00; Ga 1.76 -0.38 0.40; Ga -0.39 -0.29 -1.98; O -0.13 -2.02 -1.53; O 2.18 1.41 0.63; O -0.91 1.71 -1.91; Ga -2.04 1.97 -0.48; O 2.67 -1.00 -1.03; O -3.00 0.49 -0.25; O -1.05 2.80 0.84; O 2.39 -1.29 1.81; O 1.07 0.28 -3.07", "its_own_atoms'_wavenumbers_cm⁻¹": [460, 308, 201], "formation_energy_eV": {"r²SCAN": -0.02, "HSE06": 0.27, "DD-PBE0": 0.79, "HISS": 0.73, "HSE06, relaxed": 0.29}, "of_which_the_images'_correction_in_r²SCAN_eV": 0.09, "to_add_for_a_free_energy_eV": {"against": "1 bar of F₂ and 0.2 bar of O₂", "100 °C": -0.07}}, {"charge": "−1", "starting_structures": "45, of which 11 shared their charge with a band, or had no bond to hold it", "it_is": "a fluoride ion, with two electrons trapped near it", "its_anions": [{"atom": "F", "its_metals_(and_how_many_O_each_has)": "Ga at 1.81 Å (3 O)", "Bader_charge_e": -0.79}], "trapped_electrons": {"of_the_highest_filled_level": "Ga with 3 O has 19% (and gains 0.61 e), Ga with 3 O has 19% (and gains 0.60 e)", "closest_of_those_metals": "Ga–Ga at 2.35 Å, against 2.93 in the perfect film"}, "from_the_chosen_site_Å": 1.49, "film's_change": {"furthest_move": "Ga by 1.04 Å", "move_over_0.5_Å": "2 Ga, 5 O and 1 Zn", "bonds_broken": "2 Ga–O and 3 Zn–O", "bonds_made": "4 Ga–O and 1 Zn–O"}, "atoms_within_3.5_Å_xyz": "F 0.00 0.00 0.00; Ga 1.66 0.18 -0.69; Ga 1.30 -1.08 2.03; O 2.50 -0.65 0.68; O -2.30 -1.01 1.16; Ga -1.28 1.91 -1.70; O 1.95 2.05 -0.53; O 0.08 0.06 2.88; O 0.46 -2.58 1.41; Ga -1.35 -2.56 1.01; Ga -1.73 0.09 2.53; Ga -0.32 0.28 -3.10; O 0.03 -1.44 -2.78; O 0.16 2.65 1.87; Ga 0.73 3.18 0.25; O 2.61 -0.29 -2.17; Zn -3.38 0.48 0.29; O -2.53 1.58 1.78", "its_own_atoms'_wavenumbers_cm⁻¹": [519, 198, 138], "trapped_electrons'_Kohn–Sham_level_from_the_conduction_edge_eV": {"r²SCAN": -1.17, "HSE06": -1.96, "DD-PBE0": -3.14, "HISS": -2.66, "HSE06, relaxed": -1.93}, "formation_energy_eV": {"r²SCAN": 0.53, "HSE06": 0.32, "DD-PBE0": -0.2, "HISS": 0.04, "HSE06, relaxed": 0.33}, "of_which_the_images'_correction_in_r²SCAN_eV": 0.09, "to_add_for_a_free_energy_eV": {"against": "1 bar of F₂ and 0.2 bar of O₂"}}], "between_the_charges'_forms_in_r²SCAN_Å": {"+1 and −1": 1.4}, "levels_from_the_conduction_edge_eV": {"(+1/−1)": {"r²SCAN": 0.27, "HSE06": 0.03, "DD-PBE0": -0.5, "HISS": -0.34, "HSE06, relaxed": 0.02}}, "stablest_of_these_charges_at_the_conduction_edge,_before_any_hop": {"r²SCAN": "+1", "HSE06": "+1", "DD-PBE0": "−1", "HISS": "−1", "HSE06, relaxed": "+1"}, "those_methods_agree_on_it": false, "formation_energy_of_this_site's_bare_vacancy,_before_any_settling_elsewhere,_by_charge_eV": {"+2": {"r²SCAN": 5.14, "HSE06": 5.66, "DD-PBE0": 6.96, "HISS": 7.16, "HSE06, relaxed": 5.7}, "0": {"r²SCAN": 4.32, "HSE06": 4.19, "DD-PBE0": 4.3, "HISS": 4.65, "HSE06, relaxed": 4.19}}, "energy_of_filling_it_from_½F₂,_with_electrons_at_the_conduction_edge_eV": {"from charge 0 to +1": {"r²SCAN": -4.34, "HSE06": -3.92, "DD-PBE0": -3.51, "HISS": -3.92, "HSE06, relaxed": -3.9}, "from charge +2 to +1": {"r²SCAN": -5.16, "HSE06": -5.39, "DD-PBE0": -6.17, "HISS": -6.43, "HSE06, relaxed": -5.4}}, "if_it_parts_into_that_vacancy_and_a_distant_ion": {"added_ions_compared_in_this_cell": 2, "formation_energy_of_the_lowest_at_−1_eV": {"r²SCAN": -3.53, "HSE06": -3.53, "DD-PBE0": -4.14, "HISS": -4.14, "HSE06, relaxed": -3.53}, "its_sum_with_the_neutral_vacancy's_eV": {"r²SCAN": 0.79, "HSE06": 0.66, "DD-PBE0": 0.16, "HISS": 0.51, "HSE06, relaxed": 0.66}, "that_sum_over_the_searched_form_at_−1_eV": {"r²SCAN": 0.26, "HSE06": 0.34, "DD-PBE0": 0.36, "HISS": 0.47, "HSE06, relaxed": 0.33}, "level_(+1/−1)_with_that_sum,_from_the_conduction_edge_eV": {"r²SCAN": 0.4, "HSE06": 0.19, "DD-PBE0": -0.32, "HISS": -0.11, "HSE06, relaxed": 0.18}}, "notes": ["At charge −1, the film doesn't go back once the defect is undone, but in r²SCAN stays 0.13 eV over where it began.", "In r²SCAN, HSE06 and relaxed HSE06 it's a shallow donor here, unless the ion can leave its site behind, and this form at −1 is at most metastable."], "note_on_the_runs": "A run of rough relaxations has up to four, with the time of all and the steps of the longest.", "run_times": ["rough r²SCAN relaxations of a search, in our DFT code, 30 runs (174 atoms): 95 to 2,391 s each on 4 vCPUs (AMD EPYC, Intel Xeon).", "relaxations with a learned potential, and not DFT (174 atoms): 6 s on one shared H100.", "r²SCAN relaxation and single point, in our DFT code, 5 runs (174 atoms): 148 to 516 s each on 8 vCPUs (AMD EPYC, Intel Xeon).", "single points in HSE06, DD-PBE0, HISS, with the search for lower states, in our DFT code, 3 runs (174 atoms): 39 to 68 s each on one H100.", "HSE06 relaxation and single point, in our DFT code, 3 runs (174 atoms): 22 to 24 s each on one H100.", "r²SCAN force constants by finite differences, in our DFT code, 3 runs (174 atoms): 244 to 742 s each on 8 vCPUs (AMD EPYC, Intel Xeon).", "the molecule F₂ in each method, with its modes, in our DFT code (2 atoms): 155 s on 8 vCPUs (AMD EPYC).", "the molecule O₂ in each method, in our DFT code (2 atoms): 44 s on one H200.", "single points in r²SCAN, HSE06, DD-PBE0, HISS, with the search for lower states, in our DFT code (174 atoms): 126 s on one H100.", "single points in HSE06, with the search for lower states, in our DFT code (174 atoms): 47 s on one H100."]}